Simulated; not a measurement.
{"formula": "Ta3MoZn8", "space_group": "P3m1", "property": "relaxed structure and formation energy", "method": {"name": "r²SCAN", "program": "dft", "known_error": "On alloys and other crystals with few anions or none in our tests, it missed measured formation enthalpies by 0.05 eV per atom and volumes by 1.5% on average. Its competing phases and elements may have used any of our builds. Put on one zero, their energies agreed within 0.13 meV per atom in nine of ten, but about one magnetic run in fifty ended in another state."}, "notes": ["A learned potential took the relaxation's first steps, and DFT finished it. No distortion of lower symmetry was looked for, except any that an order of spins or orbitals brings, so the crystal may be unstable against one.", "The values with spin–orbit coupling rest on a further run, with no atom moved. All the others leave it out.", "The hull is built from a list of measured and predicted phases of these elements, in the same method. Most of those were relaxed by a learned potential and then loosely by DFT, which in a few left the potential's cell as it was.", "In our tests the cohesive energies of 22 transition metals missed by 0.4 eV per atom on average, and a compound carries its elements' errors in proportion.", "The states at the Fermi level are averaged over about 0.1 eV.", "A label such as Ta1 counts that element's sites, in the structure's order.", "The formation energy is relative to bcc Ta, bcc Mo and hcp Zn.", "Our list of phases has no other structure of this formula, so none was compared."], "values": {"formation_energy_eV_per_atom": -0.153, "energy_above_hull_meV_per_atom": 0, "cohesive_energy_eV_per_atom": 3.59, "band_gap_eV": 0.0, "states_at_fermi_level_per_eV_per_atom": 0.37, "unenhanced_sommerfeld_coefficient_mJ_per_K2_per_mol_of_atoms": 0.88, "density_g_per_cm3": 11.24, "volume_Å3_per_atom": 14.31, "magnetic_order": "none", "formation_energy_with_spin_orbit_eV_per_atom": -0.153, "band_gap_with_spin_orbit_eV": 0.0, "states_at_fermi_level_with_spin_orbit_per_eV_per_atom": 0.38, "dimensions_of_bonding": 3, "is_polar": true, "nearest_neighbours_Å": {"Zn–Zn": 2.4, "Ta–Zn": 2.87, "Mo–Zn": 2.88}, "neighbours": {"Ta1": "12 Zn (3 at 2.87, 6 at 2.90 and 3 at 2.92 Å), 1 Ta at 2.94 Å and 3 Mo at 3.06 Å", "Ta2": "12 Zn (6 at 2.88, 3 at 2.91 and 3 at 2.92 Å) and 4 Ta (1 at 2.94 and 3 at 3.09 Å)", "Ta3": "12 Zn (6 at 2.87, 3 at 2.93 and 3 at 2.94 Å), 1 Mo at 2.88 Å and 3 Ta at 3.09 Å", "Mo": "12 Zn (6 at 2.88, 3 at 2.89 and 3 at 2.92 Å) and 4 Ta (1 at 2.88 and 3 at 3.06 Å)", "Zn1": "6 Zn at 2.50 Å and 6 Ta (3 at 2.92 and 3 at 2.93 Å) [icosahedron]", "Zn2": "6 Zn at 2.49 Å, 3 Ta at 2.92 Å and 3 Mo at 2.92 Å [icosahedron]", "Zn3": "6 Zn at 2.40 to 2.57 Å, 5 Ta (2 at 2.88, 2 at 2.90 and 1 at 2.94 Å) and 1 Mo at 2.89 Å [icosahedron]", "Zn4": "6 Zn at 2.41 to 2.57 Å, 4 Ta (3 at 2.87 and 1 at 2.91 Å) and 2 Mo at 2.88 Å [icosahedron]"}, "lowest_mixture_of_other_formulas": [{"formula": "TaZn2", "space_group": "P6_3/mmc", "share_of_atoms": 0.5, "formation_energy_eV_per_atom": -0.16, "structure_is_from": "the Materials Project"}, {"formula": "TaMoZn4", "space_group": "F-43m", "share_of_atoms": 0.5, "formation_energy_eV_per_atom": -0.135, "structure_is_from": "Alexandria"}], "energy_above_that_mixture_meV_per_atom": -5}, "structure": {"cell": {"a": 4.974, "c": 8.012}, "sites": [["Ta", "1a", 0, 0, 0], ["Ta", "1a", 0, 0, 0.3676], ["Ta", "1b", "1/3", "2/3", 0.5085], ["Mo", "1b", "1/3", "2/3", 0.8684], ["Zn", "1c", "2/3", "1/3", 0.4358], ["Zn", "1c", "2/3", "1/3", 0.9359], ["Zn", "3d", 0.4943, 0.5057, 0.1854], ["Zn", "3d", 0.8386, 0.1614, 0.6868]], "relaxed_in": "r²SCAN", "before_relaxation": {"source": "a guess, made by putting other elements into another crystal's structure, and relaxing or resizing it with learned potentials", "space_group": "P3m1", "cell": {"a": 4.972, "c": 7.998}, "sites": [["Ta", "1a", 0, 0, 0], ["Ta", "1a", 0, 0, 0.3709], ["Ta", "1b", "1/3", "2/3", 0.5122], ["Mo", "1b", "1/3", "2/3", 0.871], ["Zn", "1c", "2/3", "1/3", 0.4374], ["Zn", "1c", "2/3", "1/3", 0.9379], ["Zn", "3d", 0.4943, 0.5057, 0.1882], ["Zn", "3d", 0.8385, 0.1615, 0.688]]}}, "notes_on_the_results": {"notes": ["The relaxed crystal is itself among the listed phases, one built by analogy with a form of Ta₃V₈Mo.", "No lower state came from starting with parallel or opposed spins."]}, "run_times": {"relaxation_and_ground_state": ["The learned potential PET-MAD, first guess at the structure, which DFT may not use (12 atoms): 16 s on 4 vCPUs (AMD EPYC).", "r²SCAN single point, 7 runs (12 atoms): from 11 s (240 k-points, light settings) to 29 s (600 k-points) on 4 vCPUs (AMD EPYC), summing to 2.4 min.", "r²SCAN single point, 3 runs (24 atoms, spin-polarised, light settings): from 21 s to 40 s (both of those: 144 k-points) on 16 vCPUs (AMD EPYC), summing to 99 s.", "r²SCAN relaxation (12 atoms, 288 k-points, 5 steps): 12 s on 16 vCPUs (AMD EPYC).", "r²SCAN single point with band energies (12 atoms, 288 k-points, bands at 173 k-points): 18 s on 16 vCPUs (AMD EPYC).", "r²SCAN single point with density of states (12 atoms, 144 k-points, 1,152-point k-mesh for the density of states): 11 s on 16 vCPUs (AMD EPYC).", "r²SCAN+SOC single point with density of states (12 atoms, 144 k-points, 1,152-point k-mesh for the density of states): 32 s on 16 vCPUs (AMD EPYC).", "Together these used 56 vCPU-minutes."]}}